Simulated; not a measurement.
{"formula": "FrTi2Cl7", "space_group": "P2_1/m", "property": "magnetic ordering temperature, exchange couplings and magnons", "method": {"name": "r²SCAN+U+rVV10 (U = 1.4 eV on Ti) fit to collinear orders' energies, with a classical Monte Carlo", "program": "The DFT code and UppASD 6.0.2", "known_error": "On oxides and fluorides with a U it was mostly too low, and came within a quarter of the measured ordering temperature for 7 of 9 in our first test but only 1 of 11 in a second, where it gave 0.1 to 2 times the measured one, and it was far too high for a ferromagnetic iodide."}, "notes": ["The couplings are from the energies of collinear orders, with the relaxed crystal held. 14 runs were made, in cells of up to 40 atoms. The k-meshes have 8 to 16 points.", "The Curie–Weiss temperature is much rougher than an ordering temperature, and can have the wrong sign where couplings compete.", "A coupling's neighbours are the number of such pairs that an atom of its first site has, on average.", "With the same couplings, quantum spins S would have mean-field and Curie–Weiss temperatures (S + 1)/S times as large as these classical ones.", "With a U the couplings and magnons may still be too strong. Classical spins order too low, which can hide that in the temperature.", "The values leave out spin–orbit coupling.", "The remaining notes are on the crystal's structure and ground state.", "Nearly all the compounds of Fr from which the hull is built are copies of like elements' compounds, so a missing competing phase is likelier than usual.", "In our tests on five chlorides and bromides, the gap in r²SCAN with a U was up to 1.5 eV too narrow.", "r²SCAN+U+rVV10 can choose the wrong magnetic order, or give one to a crystal that really has none.", "A U can give moments to a compound with one d electron that really has none, as it does the metal SrVO₃, and VO₂, whose ions really pair."], "caution": "Some of these results are doubtful; see the notes after them.", "structure": {"cell": {"a": 6.306, "b": 11.75, "c": 7.297, "beta": 91.09}, "sites": [["Fr", "2e", 0.0584, 0.25, 0.3617], ["Ti", "4f", 0.4066, 0.1105, 0.8556], ["Cl", "2e", 0.1092, 0.25, 0.8635], ["Cl", "2e", 0.5643, 0.25, 0.6416], ["Cl", "2e", 0.5532, 0.25, 0.088], ["Cl", "4f", 0.2549, 0.0048, 0.6282], ["Cl", "4f", 0.2654, 0.5011, 0.1096]], "relaxed_in": "r²SCAN+U+rVV10 (U = 1.4 eV on Ti)", "starting_structure": "a guess, made by putting other elements into another crystal's structure, with its cell estimated from like compounds, by learned potentials and a fit to DFT's volumes"}, "values": {"neel_temperature_K": 2.2, "mean_field_temperature_K": 51, "curie_weiss_temperature_K": -40, "model_keeps_the_order": true, "magnon_bandwidth_meV": 17, "fastest_magnon_speed_km_per_s": 6.8, "mean_spins_with_what_they_induce_μB": {"Ti": 1.0}, "chief_couplings": [{"pair": "Ti–Ti", "distance_Å": 3.28, "neighbours": 1, "spins": "parallel", "J_meV": 1.4}, {"pair": "Ti–Ti", "distance_Å": 3.53, "neighbours": 1, "spins": "opposed", "J_meV": -11.7}, {"pair": "Ti–Ti", "distance_Å": 6.16, "neighbours": 1, "spins": "opposed", "J_meV": -0.03}, {"pair": "Ti–Ti", "distance_Å": 6.31, "neighbours": 2, "spins": "parallel", "J_meV": 0.01}, {"pair": "Ti–Ti", "distance_Å": 6.34, "neighbours": 2, "spins": "opposed", "J_meV": 0.01}, {"pair": "Ti–Ti", "distance_Å": 7.11, "neighbours": 2, "spins": "parallel", "J_meV": 0.01}]}, "ground_state": {"method": "r²SCAN+U+rVV10", "program": "dft", "energy_above_hull_meV_per_atom": 7, "magnetic_order": "antiferromagnetic"}, "notes_on_the_results": {"notes": ["They are fitted to E = −Σ J e·e over pairs of unit vectors, so a positive J favours parallel spins. There are 7 couplings, out to 7.1 Å, which take in those of longer bonds. Of the couplings, 1 is too small to tell from none, and taken as none. The fit misses the energies by 0.01 meV per spin, where those energies span 13 meV per spin.", "All of one atom's couplings add up to: Ti +13.1 meV. In such a sum each counts as positive where it favours this order. In the model, parallel spins lie 12 meV per spin above this order, with the structure held.", "In the model this order is stable against every small turn, so no spiral, canting or other order lies lower.", "In one direction its order has next to no stiffness, since its layers or chains are hardly coupled or since couplings cancel, and a lone layer or chain of such spins never quite orders. So the Monte Carlo's figure is only an estimate: the temperature at which the order spreads across the finite sample that was simulated, or across one of its layers. Whether and where the real crystal orders would depend on its anisotropy and on quantum fluctuations, which are left out.", "The magnons are from linear spin-wave theory without anisotropy. The long waves' speed in the slowest direction couldn't be settled.", "The remaining notes are on the crystal's structure and ground state.", "The crystal lies 7 meV per atom above another structure of this formula, one built by analogy with a form of CsTi₂Cl₇, in space group P2/c."]}, "run_times": {"this_property": ["r²SCAN+U+rVV10 single point, 14 runs (spin-polarised): from 43 s (20 atoms, 16 k-points) to 2.1 min (40 atoms, 8 k-points) on 16 vCPUs, summing to 20 min.", "UppASD, classical Heisenberg Monte Carlo temperature scan with the model's ground state and spin waves, 2 runs (4 spins and 18 couplings per cell, supercells of some thousands of spins): 71 s to 8.1 min each on 16 vCPUs (AMD EPYC).", "Together these used 7.8 vCPU-hours."]}}